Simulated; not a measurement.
{"formula": "AgNiF3", "space_group": "R-3", "property": "Bader charges", "method": {"name": "r²SCAN+U (U = 2.4 eV on Ni), with Bader's analysis of the density", "program": "our DFT code", "known_error": "In our tests on over 100 crystals, our DFT code's and VASP's mean charges of an element differed by 0.01 e in the median, and by about 0.3 e at most, in perchlorates, where our DFT code's match a calculation with all the electrons."}, "notes": ["A Bader charge is not an oxidation state: in a salt it's usually smaller, and in an alloy it also counts how the atoms share the space.", "Our own script averages the atoms' charges, and gives any maximum of the density on a bond between two like atoms of a non-metal or metalloid to those atoms.", "The remaining notes are on the crystal's structure and ground state.", "In our tests on five chlorides and bromides, the gap in r²SCAN with a U was up to 1.5 eV too narrow. We have tested no fluoride, whose gap may be several eV too narrow.", "r²SCAN+U can choose the wrong magnetic order, or give one to a crystal that really has none."], "caution": "The crystal's structure or ground state is in some doubt; see the notes after the results.", "values": {"mean_charges_e": {"Ag": 0.78, "Ni": 1.48, "F": -0.76}, "mean_basin_volumes_Å3": {"Ag": 18.8, "Ni": 8.8, "F": 13.1}}, "structure": {"cell": {"a": 5.28, "c": 16.727}, "sites": [["Ag", "6c", 0, 0, 0.1477], ["Ni", "6c", 0, 0, 0.3371], ["F", "18f", 0.0072, 0.3762, 0.9328]], "relaxed_in": "r²SCAN+U (U = 2.4 eV on Ni)", "starting_structure": "a calculated one from the Alexandria database"}, "ground_state": {"method": "r²SCAN+U", "program": "our DFT code", "energy_above_hull_meV_per_atom": 39, "magnetic_order": "ferromagnetic", "kind_of_order_is_decided_in_this_method": false}, "notes_on_the_results": {"notes": ["The remaining notes are on the crystal's structure and ground state.", "The crystal lies 39 meV per atom above another structure of this formula, one from our own calculations in space group Pnma.", "The magnetic order is undecided, since the lowest states are too close to rank with confidence.", "The gap depends on the order: in r²SCAN+U and on the same k-points, another state, with opposed spins and no net moment, has a gap that is 0.14 eV wider."]}, "run_times": {"this_property": ["Our DFT code, r²SCAN+U single point with Bader charges (10 atoms, 392 k-points, spin-polarised): 34 s on 16 vCPUs (Intel Xeon)."]}}